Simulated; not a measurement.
{"formula": "Ag2InBS4", "space_group": "I-4", "property": "point defect", "of": {"defect": "In on Ag's site", "site": ["Ag", "2a", 0, 0, 0]}, "method": {"name": "r²SCAN supercell at one k-point, searched from several starting structures in PBEsol, corrected for its size, and set against HSE06's band edges", "program": "VASP 6.6.1, with our DFT code for the band edges and the permittivity, and pydefect 0.10.1 for the correction"}, "notes": ["Only the nearest neighbours are listed, so longer bonds may be left out.", "The remaining notes are on the crystal's structure and ground state.", "r²SCAN puts Cu's and Ag's filled d levels too high, so such a compound's gap is typically 0.6 to 1.1 eV too narrow, and can close."], "caution": "Some of these results are doubtful; see the notes after them.", "structure": {"cell": {"a": 5.657, "c": 10.108}, "sites": [["Ag", "2a", 0, 0, 0], ["Ag", "2c", 0, 0.5, 0.25], ["In", "2b", 0, 0, 0.5], ["B", "2d", 0, 0.5, 0.75], ["S", "8g", 0.1993, 0.2954, 0.6437]], "relaxed_in": "r²SCAN", "starting_structure": "a calculated one, made by putting other elements into a structure from the Materials Project or the Crystallography Open Database and relaxing it with the learned potential PET-OMat"}, "values": {"stable_charges": null, "transition_levels": null, "formation_energy_with_fermi_level_at_valence_band_top_eV": null, "formation_energy_with_fermi_level_in_mid_gap_eV": null}, "ground_state": {"method": "r²SCAN", "program": "our DFT code", "energy_above_hull_meV_per_atom": 23, "magnetic_order": "none"}, "notes_on_the_results": {"notes": ["Charges from +2 to −4 were calculated, in a supercell of 48 atoms whose images lie 10.3 Å apart. There, at one mean-value k-point, away from Γ, VASP relaxed 28 defect structures with PBEsol, and then, with r²SCAN, the best at each charge that the defect held. A relaxation stops, often at its first step in the second functional, once it is predicted to gain under 4 meV more in the first or 8 meV in the second, and that gain is counted. One that runs out of steps may have up to 50 meV left. The size correction (after Kumagai and Oba) uses a static permittivity of 9.6 to 10.1 by axis. Of two sites it is on the one that is lowest at a charge of +2, by 0.22 eV in PBEsol. Its other charges were started only there, and on another site its levels may differ.", "The band edges are HSE06's, by our DFT code, 2.1 eV apart. Aligned by the mean electrostatic potential, HSE06's valence-band top lies 0.50 eV below r²SCAN's, and its conduction-band bottom 0.19 eV above r²SCAN's, whose gap is 1.46 eV with the supercell's settings. Unless it is said below, a deep level stays put while those edges move, so its depth changes by that edge's shift.", "The defect's levels aren't settled, since at a charge of −2 and −3 the whole cell rearranged. Started from the same rearrangement, the perfect supercell gains nothing that matters in PBEsol, so the rearrangement is the defect's own, and reaches too far for this cell.", "The study goes on without counting those runs of the defect, so none of the numbers below is settled. That leaves no calculated state at a charge of −2 and −3, though one there may be stable. It may lie far lower, so any formation energy below may be far too high, and any charge beyond those that were calculated is a guess. As the Fermi level rises through the gap, the defect's charge goes from +2 to +1, then 0. (+2/+1) lies 1.39 eV above the valence-band top and 0.76 eV below the conduction-band bottom: its electron traps itself on a single In (one with 4 S neighbours). That comes from the closed shell's own orbital, counted from the band edge, which avoids the self-interaction that spreads such a carrier. This level moves with that edge, so HSE06's shift is no part of its depth. In our tests an electron that spreads this far over its neighbours came out up to 1 eV deeper than in HSE06, where that charge often wasn't stable. (+1/0) lies 1.56 eV above the valence-band top and 0.59 eV below the conduction-band bottom.", "At a charge of +2, it has 4 S at 2.52 Å, where Ag had 4 S at 2.52 Å. At a charge of 0, it has 3 S at 2.53 to 2.69 Å, 1 Ag at 2.90 Å and 1 In at 2.91 Å, where Ag had 4 S at 2.52 Å (of which 1 S is now 3.32 Å away), and lies 1.1 Å off the site. At a charge of +1 the defect has the trapped electron. 36% of its orbital is on one In, with 44% in all on four S nearby. The In's 4 bonds to S, of 2.52 Å, lengthen by 0.12 Å.", "Formation energy, not settled: 1.63 eV with the Fermi level in mid-gap (−0.51 eV at the valence-band top and 2.43 eV at the conduction-band bottom), under the conditions of growth that favour the defect most, with chemical potentials, counted from the elements at 0 K, of −1.36 eV for In and 0.00 eV for Ag, in equilibrium with elemental Ag, solid AgBS₂ (structure by analogy), solid AgInS₂ from the Materials Project and solid B₂S₃ from our own calculations. Under the conditions that favour it least, it costs 0.36 eV more. Where the energy is below zero, the defect would form until it had moved the Fermi level. These energies put the crystal 23 meV per atom above its competing phases of other formulas, which is within the functional's error, so it is taken as level with them, which narrows the chemical potentials' range or fixes them.", "At a charge of +1 the defect can capture a hole from the valence-band top, which frees 1.39 eV. Its luminescence isn't settled, since its levels aren't, so these numbers are only for information. The atoms then move, by 2.6 amu^½ Å in mass-weighted distance, and give 0.54 eV to phonons, so the emission peaks at 0.85 eV. Of that relaxation, 0.12 eV is the correction for the cell's size, mostly for the ions' polarisation beyond it. The motion and its forces are only those within the cell. By the forces that set off that motion, the phonons' mean energy is 36 meV, and so the Huang–Rhys factor is 15. That makes the band 0.33 eV wide at half its height in the cold, and 0.42 eV at 300 K. The two states' parabolas cross 0.34 eV up, which is the classical barrier to capture without light. Any error in HSE06's gap passes into these energies.", "At a charge of −2, −3 and −4 at least one starting structure didn't settle, or rearranged the whole cell, and is left out.", "These further numbers aren't settled. States at a charge of −2 and −3 aren't counted, since the whole cell rearranged. If they are counted, then by r²SCAN's own states, at +2, +1, 0, −1, −2 and −3, without the trapped one, (0/−2) lies 0.03 eV below the conduction-band bottom, and the uncounted state at a charge of −3 misses being stable by 0.96 eV."], "on_the_method": {"known_error": "This sort of defect wasn't checked systematically, but donors' levels deeper than 0.1 eV were 0.4 eV from measured ones on average, and anion vacancies' 0.6 eV; formation energies were 0.5 eV off for Schottky and Frenkel pairs, nearly all in halides, and a like calculation of neutral oxygen vacancies was 0.8 eV off."}}, "run_times": {"this_property": ["Our DFT code, r²SCAN single point (8 atoms, 4×4×4 k-mesh): 4 s on 4 vCPUs (AMD EPYC 9R45).", "Our DFT code, HSE06 single point with band energies (8 atoms, 5×5×5 k-mesh, bands at 2 k-points): 61 s on 16 vCPUs (AMD EPYC).", "Our DFT code, r²SCAN single point with band energies (8 atoms, 5×5×5 k-mesh, bands at 4 k-points): 8 s on 4 vCPUs (AMD EPYC).", "Our DFT code, r²SCAN DFPT Γ-point phonons, permittivity and Born charges with their ground state (8 atoms, 5×5×5 k-mesh, further k-points of its own for the field's response): 37 s on 16 vCPUs (AMD EPYC).", "pydefect, finite-size charge corrections, 33 runs: 2 to 6 s each on 4 vCPUs, summing to 73 s.", "Its runs, timed or not, include those on the perfect crystal, and any on an element, but not those behind its hull of competing phases."]}}